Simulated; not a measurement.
{"formula": "Ti2V2Mo3", "space_group": "C2/m", "property": "plasma frequency and Fermi velocity", "method": {"name": "r²SCAN", "program": "The DFT code and BoltzTraP2 26.3.1", "known_error": "In our tests on 28 metals, its plasma frequencies missed the measured ones by 13% in the median and were mostly too high, most of all in the magnets Fe and FeSn, at 1.7 and 2.6 times the measured."}, "notes": ["BoltzTraP2 interpolated the bands from 11489 irreducible k-points. The sums over the Fermi surface are at 300 K, without spin–orbit coupling, averaged over magnetic domains. The plasma frequency is Drude's, unscreened. All electrons are taken to have one mean free path λ, which isn't calculated. Correlations that make electrons heavier are left out.", "These are the figures of the magnetic order that is given, and can change much with that order."], "caution": "The crystal's structure or ground state is in some doubt; see the notes after the results.", "values": {"plasma_frequency_eV": 3.64, "rms_fermi_velocity_1e5_m_per_s": 2.9, "resistivity_times_mean_free_path_1e-16_ohm_m2": 11.9, "lowest_plasma_frequency_eV": 2.92, "highest_plasma_frequency_eV": 4.46, "resistivity_times_mean_free_path_along_best_axis_1e-16_ohm_m2": 8.03, "resistivity_times_mean_free_path_along_worst_axis_1e-16_ohm_m2": 17.5}, "structure": {"cell": {"a": 9.941, "b": 3.133, "c": 6.967, "beta": 98.29}, "sites": [["Ti", "4i", 0.4289, 0, 0.2923], ["V", "4i", 0.1532, 0, 0.4214], ["Mo", "2a", 0, 0, 0], ["Mo", "4i", 0.2896, 0, 0.86]], "relaxed_in": "r²SCAN", "starting_structure": "a calculated one from the Alexandria database"}, "ground_state": {"method": "r²SCAN", "program": "dft", "energy_above_hull_meV_per_atom": 45, "magnetic_order": "antiferromagnetic"}, "notes_on_the_results": {"notes": ["The plasma frequency is 4.46 eV along b, 3.36 at 7° from the normal to the ab plane and 2.92 at 7° from a, with a root mean square of 3.64. On their own k-mesh, these sums have 0.92 states per eV and atom at the Fermi level.", "The resistivity times λ is 8.03 × 10⁻¹⁶ Ω m² along b, 14.3 at 5° from the normal to the ab plane and 17.5 at 5° from a, with a harmonic mean of 11.9.", "The remaining notes are on the crystal's structure and ground state.", "Only some starts reach its moments, and DFT often gives such a metal moments that the real one lacks, so this one's may not be real.", "In its magnetic order, a distortion strains the crystal by up to 0.7% and shifts atoms by up to 0.02 Å, which is averaged out in the structure that is given."]}, "run_times": {"this_property": ["r²SCAN single point with band energies, 42 runs (14 atoms, 480 k-points, spin-polarised): from 87 s (bands at 468 k-points) to 2.1 min (bands at 320 k-points) on 16 vCPUs (AMD EPYC), summing to 72 min.", "BoltzTraP2, band interpolation and Boltzmann transport, 3 runs (14 atoms, 28 bands): from 4 s (176 irreducible k-points) to 13 s (1,404 irreducible k-points) on 4 vCPUs (AMD EPYC), summing to 23 s.", "BoltzTraP2, band interpolation and Boltzmann transport, 2 runs (14 atoms, 28 bands): 51 s (3,954 irreducible k-points) and 8.5 min (11,489 irreducible k-points) on 32 vCPUs (AMD EPYC).", "Together these used 24 vCPU-hours."]}}